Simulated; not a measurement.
{"formula": "La2SnSi2", "space_group": "P4/mbm", "property": "electric field gradients and quadrupole couplings", "method": {"name": "r²SCAN", "program": "dft", "known_error": "In our tests on 74 crystals, 83 quadrupole couplings of various elements lay typically 10% from the measured ones, and within 25% four times in five, though small ones can be far off."}, "notes": ["The gradients are for atoms at rest. Vzz is the tensor's principal value of largest size. A coupling is the size of eQVzz/h, for the isotope's tabulated quadrupole moment Q (Stone, IAEA, INDC(NDS)-0833, 2021).", "Spin–orbit coupling is left out, which can move the gradients at and beside Sn. In our tests it moved some heavy elements' by next to nothing, and Bi's in Bi₂Se₃ by over half."], "caution": "Some of these results are doubtful; see the notes after them.", "structure": {"cell": {"a": 7.554, "c": 4.499}, "sites": [["La", "4g", 0.1816, 0.6816, 0], ["Sn", "2b", 0, 0, 0.5], ["Si", "4h", 0.3893, 0.8893, 0.5]], "relaxed_in": "r²SCAN", "starting_structure": "a calculated one, made by putting other elements into a structure from the Materials Project or the Crystallography Open Database and relaxing it with the learned potential PET-OMat"}, "values": {"sites": {"La": {"Vzz_1e21_V_per_m2": 10.6, "asymmetry": 0.34, "Vzz_axis": "at right angles to c", "isotope": "139La", "quadrupole_coupling_size_MHz": 52.9, "highest_NQR_line_MHz": 11.2}, "Sn": {"Vzz_1e21_V_per_m2": -23.1, "asymmetry": 0.0}, "Si": {"Vzz_1e21_V_per_m2": -3.61, "asymmetry": 0.56}}}, "ground_state": {"method": "r²SCAN", "program": "dft", "energy_above_hull_meV_per_atom": 41, "magnetic_order": "none"}, "notes_on_the_results": {"notes": ["At Sn and Si, a coarser mesh of k-points may change the gradient by up to a quarter, or by 0.04 × 10²¹ V/m² where it is small.", "The remaining notes are on the crystal's structure and ground state.", "Another structure of this formula, one from Alexandria in space group Cmmm, lies 32 meV per atom below the crystal."]}, "run_times": {"this_property": ["r²SCAN single point with electric field gradients (10 atoms, 1,536 k-points): 11 s on 16 vCPUs (AMD EPYC).", "r²SCAN single point with electric field gradients (10 atoms, 700 k-points): 25 s on 4 vCPUs (AMD EPYC).", "Together these used 4.6 vCPU-minutes."]}}